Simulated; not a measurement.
{"formula": "Pt2MnAl", "space_group": "P4/mmm", "property": "relaxed structure and formation energy", "method": {"name": "r²SCAN", "program": "our DFT code", "known_error": "On magnetic metals in our tests, it missed measured formation enthalpies by 0.08 eV per atom and volumes by 2% on average. Its competing phases and elements may have used any of our builds. Put on one zero, their energies agreed within 0.13 meV per atom in nine of ten, but about one magnetic run in fifty ended in another state."}, "notes": ["A learned potential took the relaxation's first steps, and DFT finished it. No distortion of lower symmetry was looked for, except any that an order of spins or orbitals brings, so the crystal may be unstable against one.", "The values with spin–orbit coupling rest on a further run, with no atom moved and the spins started along c. All the others leave it out. In our tests on six compounds, our DFT code and VASP differed by 0.01 eV per atom on average in the coupling's effect on the formation energy.", "The hull is built from a list of measured and predicted phases of these elements, in the same method. Most of those were relaxed by a learned potential and then loosely by DFT, which in a few left the potential's cell as it was.", "In our tests the cohesive energies of 22 transition metals missed by 0.4 eV per atom on average, and a compound carries its elements' errors in proportion.", "The states at the Fermi level are averaged over about 0.1 eV.", "The formation energy is relative to fcc Pt, antiferromagnetic δ-Mn (lower in r²SCAN than its usual form) and fcc Al.", "r²SCAN can give a metal moments that are too large, or that the real one lacks, and can choose the wrong order."], "values": {"formation_energy_eV_per_atom": -0.931, "energy_above_hull_meV_per_atom": 4, "cohesive_energy_eV_per_atom": 5.48, "band_gap_eV": 0.0, "states_at_fermi_level_per_eV_per_atom": 0.2, "unenhanced_sommerfeld_coefficient_mJ_per_K2_per_mol_of_atoms": 0.47, "density_g_per_cm3": 13.5, "volume_Å3_per_atom": 14.51, "magnetic_order": "antiferromagnetic", "kind_of_order_is_decided_in_this_method": true, "net_moment_μB_per_formula_unit": 0.0, "formation_energy_with_spin_orbit_eV_per_atom": -0.905, "band_gap_with_spin_orbit_eV": 0.0, "states_at_fermi_level_with_spin_orbit_per_eV_per_atom": 0.2, "dimensions_of_bonding": 3, "is_polar": false, "nearest_neighbours_Å": {"Pt–Al": 2.62, "Pt–Mn": 2.77}, "neighbours": {"Pt": "4 Al at 2.62 Å, 4 Mn at 2.77 Å and 4 Pt at 2.85 Å [cuboctahedron]", "Mn": "8 Pt at 2.77 Å and 4 Mn at 2.85 Å [cuboctahedron]", "Al": "8 Pt at 2.62 Å and 4 Al at 2.85 Å [cuboctahedron]"}, "shortest_distances_of_other_pairs_Å": {"Mn–Al": 3.59}, "lowest_mixture_of_other_formulas": [{"formula": "PtAl", "space_group": "P2_13", "share_of_atoms": 0.5, "formation_energy_eV_per_atom": -1.11, "structure_is_from": "the Materials Project"}, {"formula": "MnPt", "space_group": "P4/mmm", "share_of_atoms": 0.5, "formation_energy_eV_per_atom": -0.76, "structure_is_from": "the Materials Project"}], "energy_above_that_mixture_meV_per_atom": 4}, "structure": {"cell": {"a": 2.845, "c": 7.172}, "sites": [["Pt", "2g", 0, 0, 0.2649], ["Mn", "1c", 0.5, 0.5, 0], ["Al", "1d", 0.5, 0.5, 0.5]], "relaxed_in": "r²SCAN", "before_relaxation": {"source": "a calculated one from the Alexandria database", "space_group": "P4/mmm", "cell": {"a": 2.894, "c": 7.09}, "sites": [["Pt", "2g", 0, 0, 0.2664], ["Mn", "1c", 0.5, 0.5, 0], ["Al", "1d", 0.5, 0.5, 0.5]]}}, "notes_on_the_results": {"notes": ["Another structure of this formula, one from the Materials Project in space group Fm-3m, lies 71 meV per atom above the crystal.", "Its electrons could fill whole bands, but these overlap the next by at least 1.17 eV."]}, "run_times": {"relaxation_and_ground_state": ["The learned potential PET-OMat, first guess at the structure, which DFT may not use (4 atoms): 8 s on 4 vCPUs (AMD EPYC).", "Our DFT code, r²SCAN single point, 9 runs (spin-polarised): from 5 s (4 atoms, 144 k-points) to 23 s (8 atoms, 800 k-points) on 4 vCPUs (AMD EPYC), summing to 1.9 min.", "Our DFT code, r²SCAN single point, 2 runs (16 atoms, spin-polarised, light settings): 8 s (144 k-points) and 11 s (180 k-points) on 16 vCPUs (AMD EPYC).", "Our DFT code, r²SCAN relaxation (4 atoms, 648 k-points, spin-polarised, 5 steps): 21 s on 4 vCPUs (AMD EPYC).", "Our DFT code, r²SCAN relaxation, 3 runs (spin-polarised): from 13 s (4 atoms, 3,584 k-points, 4 steps) to 13 s (8 atoms, 320 k-points, 7 steps) on 16 vCPUs (AMD EPYC), summing to 39 s.", "Our DFT code, r²SCAN single point with band energies (8 atoms, 800 k-points, bands at 172 k-points, spin-polarised): 14 s on 16 vCPUs (AMD EPYC).", "Our DFT code, r²SCAN single point with density of states (8 atoms, 147 k-points, 1,176-point k-mesh for the density of states, spin-polarised): 22 s on 4 vCPUs (AMD EPYC).", "Our DFT code, r²SCAN+SOC single point with density of states (8 atoms, 147 k-points, 1,176-point k-mesh for the density of states): 19 s on 16 vCPUs (AMD EPYC).", "Together these used 35 vCPU-minutes."]}}